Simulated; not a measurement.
{"series": "Joins of Ta(110) and Cu(111)", "what_changes": "the share of the two first planes' atoms that have changed places", "about": "These values are gathered from the members' own records, and the series may have further members that aren't given here. A pair of members is compared in the methods that have both. The methods disagree on it if two put it in opposite orders, each by more than any stated margin, and it's otherwise too close to tell if one is within that margin. Signs are counted likewise. A percentage is null where the mean size is within the margin. Agreement between methods doesn't show that they're right.", "quantities": [{"quantity": "the specific resistance at 300 K, in fΩ m²", "methods_and_checks": ["Landauer transmission at zero bias between perfect leads, by plane-wave DFT, with every method on one structure. The value is 1/G − (1/G₁ + 1/G₂)/2, where G₁ and G₂ are the ballistic conductances of the two leads alone. This method missed its lab check. On sharp joins of 27 pairs of elemental metals, the main method differed from the resistances measured in cold, mostly sputtered multilayers by a factor of 1.8 on average, with 16 too high, and several off by over threefold. A magnet counted by a quarter of the sum of its two spins' resistances. Without the 4 pairs that mix most in those samples the mean factor was 1.6. Where two pairs' measurements differ by over 75%, it ordered them rightly 83% of the time. Through a layer of h-BN it was many orders of magnitude under the one measurement, whose transferred sheet may not have been in clean contact. We found no usable measurement for a conducting liner, a residue or a compound's join."], "members": [{"member": "none", "note": "10:14 cells of Ta:Cu, with their closest rows 9° apart and strains of up to 1.6%. Other forms, in r²SCAN: 0.885 (0.01 J/m² higher).", "r²SCAN": 0.887, "PBEsol": 0.807, "LAK": 1.02, "PBEsol+SOC": 0.823}, {"member": "about 25%", "note": "10:14 cells of Ta:Cu, with their closest rows 9° apart and strains of up to 1.6%. Other samples, in r²SCAN: 1.16 (0.17 J/m² higher) and 1 (0.19 J/m² higher).", "r²SCAN": 1.08, "PBEsol": 1.02, "LAK": 1.16, "PBEsol+SOC": 1.03}, {"member": "about 50%", "note": "10:14 cells of Ta:Cu, with their closest rows 9° apart and strains of up to 1.6%. Other samples, in r²SCAN: 1.11 (0.10 J/m² higher) and 0.998 (0.53 J/m² higher).", "r²SCAN": 1.12, "PBEsol": 1.07, "LAK": 1.18, "PBEsol+SOC": 1.08}], "agreement": {"margin": 0.02, "all methods": {"on_each_member's_sign": {"agree": 3, "disagree": 0}, "on_each_pair's_order": {"agree": 2, "disagree": 0, "too_close_to_tell": 1}}, "PBEsol against r²SCAN": {"on_each_member's_sign": {"agree": 3, "disagree": 0}, "on_each_pair's_order": {"agree": 3, "disagree": 0}, "mean_difference": -0.0633, "mean_absolute_difference_as_percent_of_the_mean_size": 6.2, "mean_absolute_difference_in_changes_between_members_as_percent_of_their_mean_size": 12.9}, "LAK against r²SCAN": {"on_each_member's_sign": {"agree": 3, "disagree": 0}, "on_each_pair's_order": {"agree": 2, "disagree": 0, "too_close_to_tell": 1}, "mean_difference": 0.091, "mean_absolute_difference_as_percent_of_the_mean_size": 8.8, "mean_absolute_difference_in_changes_between_members_as_percent_of_their_mean_size": 31.3}, "PBEsol+SOC against r²SCAN": {"on_each_member's_sign": {"agree": 3, "disagree": 0}, "on_each_pair's_order": {"agree": 3, "disagree": 0}, "mean_difference": -0.0513, "mean_absolute_difference_as_percent_of_the_mean_size": 5.0, "mean_absolute_difference_in_changes_between_members_as_percent_of_their_mean_size": 10.3}}}, {"quantity": "the work of adhesion (the least, where several interfaces were parted), in J/m²", "methods_and_checks": ["Plane-wave DFT, at 0 K, with the other methods as single points. Works of adhesion missed our lab check, on 12 similar pairs, nearly all with Cu. Clean cells at 0 K differed from the measurements, most of which were made hot, by 99% of their size on average (10 too high)."], "members": [{"member": "none", "note": "10:14 cells of Ta:Cu, with their closest rows 9° apart and strains of up to 1.6%.", "r²SCAN": 3.51, "PBEsol": 3.65, "RPBE": 2.79}, {"member": "about 25%", "note": "10:14 cells of Ta:Cu, with their closest rows 9° apart and strains of up to 1.6%.", "r²SCAN": 2.99, "PBEsol": 3.13, "RPBE": 2.32}, {"member": "about 50%", "note": "10:14 cells of Ta:Cu, with their closest rows 9° apart and strains of up to 1.6%.", "r²SCAN": 2.61, "PBEsol": 2.75, "RPBE": 2.02}], "agreement": {"margin": 0.05, "all methods": {"on_each_member's_sign": {"agree": 3, "disagree": 0}, "on_each_pair's_order": {"agree": 3, "disagree": 0}}, "PBEsol against r²SCAN": {"on_each_member's_sign": {"agree": 3, "disagree": 0}, "on_each_pair's_order": {"agree": 3, "disagree": 0}, "mean_difference": 0.14, "mean_absolute_difference_as_percent_of_the_mean_size": 4.6, "mean_absolute_difference_in_changes_between_members_as_percent_of_their_mean_size": 0.0}, "RPBE against r²SCAN": {"on_each_member's_sign": {"agree": 3, "disagree": 0}, "on_each_pair's_order": {"agree": 3, "disagree": 0}, "mean_difference": -0.66, "mean_absolute_difference_as_percent_of_the_mean_size": 21.7, "mean_absolute_difference_in_changes_between_members_as_percent_of_their_mean_size": 14.4}}}]}